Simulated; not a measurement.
{"formula": "Ga4SnSb2Te", "space_group": "I-42m", "property": "dielectric response", "method": {"name": "r²SCAN perturbation theory for the field, and r²SCAN+rVV10 finite displacements for the vibrations, at 0 K", "program": "dft", "known_error": "In our tests against measurements, in r²SCAN, electronic permittivities of main-group and closed-shell compounds were typically 4% too high (65 crystals), and static ones under 20 were 4% off (85, mostly measured at room temperature)."}, "notes": ["In our tests on crystals that have gaps under 1.5 eV and no Pb or Bi, the electronic permittivity was up to 40% off.", "The indices and the reflectance, at normal incidence, hold well below the gap and above the vibrations, and the polarisability is by Clausius and Mossotti's relation. A single permittivity is a mean over directions, and the single index and the reflectance follow from the mean electronic permittivity. The principal indices are listed lowest first, and the birefringence is their spread.", "Tensors have x along a and y in the plane of a and b, and a Born tensor is that of the atom at its site's listed position, with a row for each direction of the field.", "The listed frequencies are harmonic, at Γ and transverse, with each degenerate set given once. Stability away from Γ wasn't calculated.", "The static permittivity is for a cell that keeps its shape, so it leaves out any part from a piezoelectric strain.", "The remaining notes are on the crystal's structure and ground state.", "The ground state's two gaps alone don't show whether spin–orbit coupling has inverted the bands.", "Without spin–orbit coupling, a narrow gap in r²SCAN+rVV10 of a compound of Sb, Te, Hg or Tl can be too wide as well as too narrow.", "With spin–orbit coupling a gap in r²SCAN+rVV10 is usually too narrow, unless the bands are inverted, so it needn't be nearer the real one than the gap without."], "caution": "Some of these results are doubtful; see the notes after them.", "values": {"static_permittivity": 17.4, "electronic_permittivity": 15.6, "ionic_permittivity": 1.8, "refractive_index": 3.96, "principal_refractive_indices": [3.945, 3.945, 3.975], "birefringence": 0.03, "reflectance_below_the_gap": 0.356, "electronic_polarisability_Å3_per_formula_unit": 45.9, "static_permittivity_tensor": [[17.3, 0, 0], [0, 17.3, 0], [0, 0, 17.8]], "electronic_permittivity_tensor": [[15.6, 0, 0], [0, 15.6, 0], [0, 0, 15.8]], "born_charges_e": [{"site": "Ga", "mean": 1.68, "tensor": [[1.7, -0.12, -0.28], [-0.12, 1.7, -0.28], [-0.18, -0.18, 1.65]]}, {"site": "Sn", "mean": -0.28, "tensor": [[-0.44, 0, 0], [0, -0.44, 0], [0, 0, 0.03]]}, {"site": "Sb", "mean": -1.75, "tensor": [[-1.72, 0.15, 0], [-0.15, -1.72, 0], [0, 0, -1.81]]}, {"site": "Te", "mean": -2.96, "tensor": [[-2.93, 0, 0], [0, -2.93, 0], [0, 0, -3.02]]}], "infrared_active_frequencies_cm-1": [52, 74, 79, 130, 139, 180, 182, 214, 232, 241], "permittivity_that_each_adds": [0.0, 0.0, 0.11, 0.3, 0.12, 0.25, 0.34, 0.39, 0.18, 0.1], "other_optical_frequencies_cm-1": [76, 166, 180, 207, 210], "highest_polar_longitudinal_frequency_cm-1": 244}, "structure": {"cell": {"a": 6.131, "c": 12.32}, "sites": [["Ga", "8i", 0.2408, 0.2408, 0.1265], ["Sn", "2a", 0, 0, 0], ["Sb", "4d", 0, 0.5, 0.25], ["Te", "2b", 0, 0, 0.5]], "relaxed_in": "r²SCAN+rVV10", "starting_structure": "a calculated one from the Alexandria database"}, "ground_state": {"method": "r²SCAN+rVV10", "program": "dft", "energy_above_hull_meV_per_atom": 21, "magnetic_order": "none"}, "notes_on_the_results": {"notes": ["The least direct gap is only 0.46 eV in r²SCAN, whose gaps are usually too narrow, so the electronic permittivity and the figures that follow from it may be too large. In our tests r²SCAN's ε∞ was 7% above measurement in GaAs, but 29% in Cu₂O, whose band edge has d states.", "Of the 1.80 that the ions add to the mean permittivity, 0.39 comes from the vibration at 214 cm⁻¹ (kinetic energy 60% Ga and 37% Sb), 0.34 from that at 182 cm⁻¹ (47% Ga, 36% Sb and 14% Sn) and 0.30 from that at 130 cm⁻¹ (40% Te, 38% Sb and 18% Sn). The lowest vibration that adds 0.1 or more is at 79 cm⁻¹ (38% Ga, 34% Sn and 27% Te), and adds 0.11. The polar vibrations' mean frequency, weighted by what each adds and taken over inverse squares, is 157 cm⁻¹.", "The lowest optical vibration's kinetic energy is 43% Ga, 29% Sb, 14% Te and 14% Sn, and the highest one's 64% Ga and 28% Sn.", "Spin–orbit coupling may invert the bands, and these values, which leave it out, could then be far off."]}, "run_times": {"this_property": ["r²SCAN+rVV10 finite-difference Γ-point phonons with their ground state (8 atoms, 200 k-points): 2.5 min on 16 vCPUs (AMD EPYC).", "r²SCAN DFPT permittivity and Born charges with their ground state (8 atoms, 200 k-points, further k-points of its own for the field's response): 2.6 min on 16 vCPUs (Intel Xeon).", "Together these used 81 vCPU-minutes."]}}